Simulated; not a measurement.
{"formula": "In2Si2O7", "space_group": "C2/m", "property": "point defect", "of": {"defect": "Cl on O's site", "site": ["O", "2c", 0, 0, 0.5]}, "method": {"name": "r²SCAN supercell at one k-point, searched from several starting structures in PBEsol, relaxed in VASP, given its energies by single points in our DFT code, corrected for its size, and set against HSE06's band edges", "program": "VASP 6.6.1 for the supercells' structures, with our DFT code for their energies, our DFT code for the band edges and the permittivity, and pydefect 0.10.1 for the correction", "known_error": "Twenty donors' levels were 0.15 eV from measured ones on average, but the seven deeper than 0.1 eV were 0.4 off and the worst 1.4; formation energies were 0.5 eV off for Schottky and Frenkel pairs, nearly all in halides, and a like calculation of neutral oxygen vacancies was 0.8 eV off. All those tests but the oxygen vacancies' had VASP's energies for the supercells, and not our DFT code's. The cells weren't relaxed again in our DFT code, which would usually change the energies only slightly."}, "notes": ["Charges from +1 to −1 were calculated, in a supercell of 88 atoms whose images lie 10.3 Å apart. There, at one mean-value k-point, away from Γ, VASP relaxed nine defect structures with PBEsol, and then, with r²SCAN, the best at each charge that the defect held. A relaxation stops, often at its first step in the second functional, once it is predicted to gain under 4 meV more in the first or 8 meV in the second, and that gain is counted. One that runs out of steps may have up to 50 meV left. The size correction (after Kumagai and Oba) uses a static permittivity of 7.6 to 10.3 by axis. Of three sites it is on the one that is lowest at a charge of +1, by 0.16 and 0.85 eV in PBEsol. Its other charges were started only there, and on another site its levels may differ.", "The remaining notes are on the crystal's structure and ground state.", "The gap in r²SCAN is typically 20 to 30% too narrow, by our tests."], "caution": "Some of these results are doubtful; see the notes after them.", "structure": {"cell": {"a": 6.65, "b": 8.634, "c": 4.711, "beta": 102.82}, "sites": [["In", "4g", 0, 0.3078, 0], ["Si", "4i", 0.2201, 0, 0.4101], ["O", "2c", 0, 0, 0.5], ["O", "4i", 0.3897, 0, 0.7171], ["O", "8j", 0.2348, 0.1557, 0.2186]], "relaxed_in": "r²SCAN", "starting_structure": "a measured one from the Crystallography Open Database"}, "values": {"host_band_gap_eV": 4.71, "stable_charges": [1, 0], "further_charges_may_be_stable": true, "transition_levels": [{"charges": "+1/0", "above_valence_band_eV": 4.64, "below_conduction_band_eV": 0.07, "kind": "shallow donor"}], "formation_energy_with_fermi_level_at_valence_band_top_eV": {"+1": -0.9, "0": 3.75}, "formation_energy_with_fermi_level_in_mid_gap_eV": 1.46, "growth_for_these_energies": {"favours_the_defect": "most", "chemical_potentials_from_elements_at_0_K_eV": {"Cl": -1.8, "O": -3.03}, "in_equilibrium_with": ["solid SiO₂ from the Materials Project", "solid In₂Cl₃ (structure by analogy)"]}}, "ground_state": {"method": "r²SCAN", "program": "our DFT code", "energy_above_hull_meV_per_atom": 0, "magnetic_order": "none"}, "notes_on_the_results": {"notes": ["Aligned by the mean electrostatic potential, HSE06's valence-band top lies 0.79 eV below r²SCAN's, and its conduction-band bottom 0.29 eV above r²SCAN's, whose gap is 3.64 eV with the supercell's settings. Unless it is said below, a deep level stays put while those edges move, so its depth changes by that edge's shift.", "The formation energies and levels are from single points in our DFT code with r²SCAN, at the same k-point, on the structures that VASP relaxed: the perfect cell's and the defect's at a charge of +1, and also as the trapped electron distorts it. The elements' energies are our DFT code's too, as the chemical potentials are. The structures, the spins, the orbitals that decide which states count and the band masses are VASP's. So are r²SCAN's own gap and band edges above.", "The level (+1/0) is shallow: no deeper state of its electron was found by a search that began in PBEsol, and a hydrogen-like model with a calculated band mass of 0.38 free-electron masses binds it by roughly 0.07 eV.", "At a charge of +1, it has 2 Si at 2.35 Å and 5 O at 2.71 to 2.84 Å, where O had 2 Si at 1.61 Å and 5 O at 2.57 to 2.63 Å, and 2 Si atoms have moved 0.7 Å away from the defect's site.", "At a charge of −1 the extra electrons spread widely from each of the search's usual starting structures that settled in PBEsol, whose conduction band lies too low. So three distorted starting structures were relaxed again at a k-point where that band lies 0.86 eV higher. The lowest structure that kept those electrons localised wasn't the best at that charge back at the usual k-point. A DX centre isn't ruled out.", "Cl₂ and O₂ are taken as no richer than at 1000 K and 1 bar, and all else is at 0 K. With the Fermi level less than 0.90 eV above the valence-band top its energy is below zero, so it would form until it had pushed the Fermi level back.", "Only the nearest neighbours are listed, so longer bonds may be left out. HSE06 often makes so wide a gap too narrow, by a few tenths of an eV or, in the widest, by over 2 eV, so levels may lie further from one edge or both than is given, and one just inside the true gap may be missed. The edges' error also passes into the formation energies of charged states, and of those with a shallow or localised carrier."]}, "run_times": {"this_property": ["Our DFT code, r²SCAN single point, 4 runs: from 7 s (11 atoms, 80 k-points) to 30 s (88 atoms, 1 k-point, charged cell) on 4 vCPUs, summing to 93 s.", "Our DFT code, HSE06 single point with band energies (11 atoms, 48 k-points, bands at 3 k-points): 27 s on 16 vCPUs (AMD EPYC).", "Our DFT code, r²SCAN single point with band energies, 2 runs (11 atoms, 144 k-points): 11 s (bands at 4 k-points) and 11 s (bands at 18 k-points) on 4 vCPUs.", "Our DFT code, r²SCAN DFPT Γ-point phonons, permittivity and Born charges with their ground state (11 atoms, 80 k-points, further k-points of its own for the field's response): 21 s on 16 vCPUs (AMD EPYC).", "pydefect, finite-size charge corrections, 16 runs: 2 to 4 s each on 4 vCPUs (AMD EPYC), summing to 41 s.", "Its runs, timed or not, include those on the perfect crystal, and any on an element, but not those behind its hull of competing phases."]}}